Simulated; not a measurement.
{"formula": "Ba4PtCu", "space_group": "P2/m", "property": "magnetic moments under pressure", "method": {"name": "r²SCAN+rVV10, from cells of slightly less and more volume with the shape and atoms relaxed, at 0 K", "program": "dft", "known_error": "In our tests of r²SCAN on three strongly magnetic metals, the net moment's fall with pressure was within 12% of the measured one in two of them, but three times too small in YFe₂, and in 29 crystals whose d ln m/d ln V was 1 or more, another meta-GGA found no magnetic order in half, and typically differed by a factor of two in the rest."}, "notes": ["The values leave out spin–orbit coupling."], "caution": "Some of these results are doubtful; see the notes after them.", "structure": {"cell": {"a": 7.787, "b": 4.59, "c": 8.028, "beta": 110.52}, "sites": [["Ba", "2m", 0.2325, 0, 0.7571], ["Ba", "2n", 0.2354, 0.5, 0.2369], ["Pt", "1a", 0, 0, 0], ["Cu", "1f", 0, 0.5, 0.5]], "relaxed_in": "r²SCAN+rVV10", "starting_structure": "a calculated one from the Alexandria database"}, "values": {"log_moment_slope_with_log_volume": null, "hydrostatic_bulk_modulus_GPa": null}, "ground_state": {"method": "r²SCAN+rVV10", "program": "dft", "energy_above_hull_meV_per_atom": 67, "magnetic_order": "ferromagnetic", "kind_of_order_is_decided_in_this_method": false}, "notes_on_the_results": {"notes": ["Under pressure the energy jumps in a strained cell, as it does where the electrons end in another state, so the numbers that follow may be far off, and don't count as results. With 2% less and more volume (steps of 0.02 in ln V), and the shape and atoms relaxed, in the same magnetic order, the pressure changes by +0.27 and −0.05 GPa, which is a bulk modulus of 8.0 GPa. Each 1% of volume changes a by 0.85%, b by 0.04% and c by 0.14%, and the angles too. The integral of the spin density's size, which is 0.16 μB per atom, changes by +3.91% when squeezed and by +18.35% when stretched, but some spins turn over, so no slope is given.", "Its elastic constants didn't settle whether the structure is mechanically stable, and these results are for it with its symmetry kept.", "The remaining notes are on the crystal's structure and ground state.", "The magnetic order is undecided, since no order with opposed spins was tried. DFT often gives a metal weak moments that the real one lacks, so this one's may not be real."]}, "run_times": {"this_property": ["r²SCAN+rVV10 relaxation in a fixed cell, 9 runs (6 atoms, 336 k-points, spin-polarised): from 36 s to 1.7 min (both of those: 3 steps) on 16 vCPUs, summing to 11 min."]}}